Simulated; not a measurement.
{"formula": "TlS", "space_group": "I4/mcm", "property": "relaxed structure and ground state", "method": {"name": "r²SCAN-L", "program": "VASP 6.6.1", "in_general": "The crystal is relaxed with density functional theory in VASP, a plane-wave PAW code, using r²SCAN-L, a meta-GGA functional that takes the density's Laplacian in place of the orbitals' kinetic energy, with spin. DFT starts from a learned potential's guess (PET-MAD or PET-OMat) where that lies near the starting structure, and from the starting structure too where the guess goes far. A few collinear magnetic orders are tried wherever a moment survives, and the relaxation keeps the starting symmetry unless such an order lowers it. All this is at 0 K, for perfectly ordered crystals, without zero-point energy, spin–orbit coupling, a Hubbard U or long-range dispersion forces. VASP gives the energies, forces and stresses, and our own optimiser moves the atoms and the cell, with the stress corrected for the finite cutoff. With moments it converges badly in VASP at these settings. In our tests on 16 small magnets a tenth of its runs failed, and only four crystals had a result after four or more hours on 16 CPUs. Four elements that it doesn't take here converged in it to energies that seem too low by over 0.1 eV per atom, and a compound could do the same.", "caveats": ["Spin–orbit coupling, which is left out, may narrow or close this gap. In our tests on 202 insulators with thallium, pooled over methods from PBE and r²SCAN to hybrids and G₀W₀, it took 0.15 eV off the gap in the median, and up to 1.0.", "In our tests this functional took one or more elements, which it isn't run on, to energies that seem too low by over 0.1 eV per atom. A compound could do the same."]}, "values": {"volume_Å3_per_atom": 26.97, "density_g_per_cm3": 7.28, "formation_energy_eV_per_atom": -0.335, "band_gap_eV": 0.71, "least_direct_gap_eV": 1.26, "magnetic_order": "none"}, "structure": {"cell": {"a": 7.882, "c": 6.945}, "sites": [["Tl", "4a", 0, 0, 0.25], ["Tl", "4b", 0, 0.5, 0.25], ["S", "8h", 0.1725, 0.6725, 0]], "relaxed_in": "r²SCAN-L", "starting_structure": "a measured one from the Crystallography Open Database", "before_relaxation": {"space_group": "I4/mcm", "cell": {"a": 7.786, "c": 6.8}, "sites": [["Tl", "4a", 0, 0, 0.25], ["Tl", "4b", 0, 0.5, 0.25], ["S", "8h", 0.179, 0.679, 0]]}}, "measured": ["Measured at an unlisted temperature: a = 7.786 Å and c = 6.800 Å (Hahn and Klingler, Zeitschrift für anorganische und allgemeine Chemie 260, 110, 1949; COD 1538054). The relaxed volume is 4.7% larger. In the measured cell, the relaxed fractional coordinates put every atom within 0.08 Å of its measured place."], "notes_on_the_results": {"notes": ["Relaxed TlS: space group I4/mcm, 8 atoms in the primitive cell, 26.97 Å³ per atom, 7.28 g/cm³", "Neighbours: Tl1 has 8 S at 3.40 Å and 2 Tl at 3.47 Å [TlS₈ square antiprism]. Tl2 has 4 S at 2.59 Å [TlS₄ tetrahedron, angles 96 to 117°]. S has 6 Tl (2 at 2.59 and 4 at 3.40 Å, the nearest two 84° apart).", "Formation energy: −0.335 eV per atom, from hcp Tl (space group P6_3/mmc) and orthorhombic S₈ (space group Fddd).", "Magnetism: no moments survive from a start with parallel spins.", "Band gap (r²SCAN-L): 0.71 eV, indirect, from the zone-boundary point k = (1, 0, 0) to a point near k = (0.5, 0.5, 0.26). The least direct gap is 1.26 eV, at a point near k = (0, 0, 0.85). Spin–orbit coupling, which is left out, may narrow or close this gap. In our tests on 202 insulators with thallium, pooled over methods from PBE and r²SCAN to hybrids and G₀W₀, it took 0.15 eV off the gap in the median, and up to 1.0. Here k is in the reciprocal axes of the conventional cell."]}, "run_times": {"this_calculation": ["VASP, r²SCAN-L single point (8 atoms, 3×3×3 k-mesh, spin-polarised, light settings): 82 s on 4 vCPUs (Intel Xeon).", "The learned potential PET-OMat, finite-difference Hessian to precondition DFT's relaxation, 2 runs (8 atoms): 10 to 12 s each on 4 vCPUs.", "VASP, r²SCAN-L relaxation (8 atoms, 3×3×3 k-mesh, 4 steps): 3.6 min on 4 vCPUs (Intel Xeon).", "VASP, r²SCAN-L relaxation (8 atoms, 5×5×5 k-mesh, 3 steps): 3.2 min on 16 vCPUs (AMD EPYC).", "VASP, r²SCAN-L single point with band energies (8 atoms, 5×5×5 k-mesh, bands at 91 k-points): 5.2 min on 16 vCPUs (Intel Xeon).", "Together these used 2.6 vCPU-hours."]}}